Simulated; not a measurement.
{"formula": "SrCuAl", "space_group": "P4/nmm", "property": "Bader charges", "method": {"name": "r²SCAN, with Bader's analysis of the density", "program": "our DFT code", "known_error": "In our tests on over 100 crystals, our DFT code's and VASP's mean charges of an element differed by 0.01 e in the median, and by about 0.3 e at most, in perchlorates, where our DFT code's match a calculation with all the electrons."}, "notes": ["A Bader charge is not an oxidation state: in a salt it's usually smaller, and in an alloy it also counts how the atoms share the space.", "Our own script averages the atoms' charges, and gives any maximum of the density on a bond between two like atoms of a non-metal or metalloid to those atoms.", "Electrons between the atoms, as in an electride, count as an atom's unless the density has a maximum there."], "structure": {"origin_choice": 2, "cell": {"a": 4.213, "c": 8.321}, "sites": [["Sr", "2c", 0.25, 0.25, 0.319], ["Cu", "2c", 0.25, 0.25, 0.8372], ["Al", "2a", 0.75, 0.25, 0]], "relaxed_in": "r²SCAN", "starting_structure": "a calculated one from the Alexandria database"}, "values": {"mean_charges_e": {"Sr": 1.22, "Cu": -2.2, "Al": 0.98}, "mean_basin_volumes_Å3": {"Sr": 24.8, "Cu": 36.0, "Al": 13.1}}, "ground_state": {"method": "r²SCAN", "program": "our DFT code", "energy_above_hull_meV_per_atom": 54, "magnetic_order": "none"}, "run_times": {"this_property": ["Our DFT code, r²SCAN single point with Bader charges (6 atoms, 576 k-points): 13 s on 4 vCPUs (AMD EPYC)."]}}